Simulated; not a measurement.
{"formula": "BaPd2Si2", "space_group": "C2/m", "property": "relaxed structure and formation energy", "method": {"name": "r²SCAN", "program": "dft", "known_error": "On alloys and other crystals with few anions or none in our tests, it missed measured formation enthalpies by 0.05 eV per atom and volumes by 1.5% on average. Its competing phases and elements may have used any of our builds. Put on one zero, their energies agreed within 0.13 meV per atom in nine of ten, but about one magnetic run in fifty ended in another state."}, "notes": ["A learned potential took the relaxation's first steps, and DFT finished it. No distortion of lower symmetry was looked for, except any that an order of spins or orbitals brings, so the crystal may be unstable against one.", "The hull is built from a list of measured and predicted phases of these elements, in the same method. Most of those were relaxed by a learned potential and then loosely by DFT, which in a few left the potential's cell as it was.", "In our tests the cohesive energies of 22 transition metals missed by 0.4 eV per atom on average, and a compound carries its elements' errors in proportion.", "The states at the Fermi level are averaged over about 0.1 eV.", "The formation energy is relative to bcc Ba, fcc Pd (ferromagnetic in r²SCAN, unlike the real metal; the moments lower that metal by about 10 meV per Pd atom) and diamond Si."], "values": {"formation_energy_eV_per_atom": -0.746, "energy_above_hull_meV_per_atom": 25, "cohesive_energy_eV_per_atom": 4.66, "band_gap_eV": 0.0, "states_at_fermi_level_per_eV_per_atom": 0.31, "unenhanced_sommerfeld_coefficient_mJ_per_K2_per_mol_of_atoms": 0.74, "density_g_per_cm3": 5.97, "volume_Å3_per_atom": 22.59, "magnetic_order": "none", "dimensions_of_bonding": 3, "is_polar": false, "nearest_neighbours_Å": {"Pd–Si": 2.41, "Ba–Pd": 3.4}, "neighbours": {"Ba": "4 Pd at 3.40 Å and 10 Si at 3.42 to 4.08 Å [4 more Pd at 3.92 Å]", "Pd": "4 Si (2 at 2.41 and 2 at 2.45 Å), 3 Pd (1 at 2.84 and 2 at 2.89 Å) and 2 Ba at 3.40 Å", "Si": "4 Pd (2 at 2.41 and 2 at 2.45 Å), 1 Si at 2.58 Å and 5 Ba at 3.42 to 4.08 Å [3 more Si at 3.89 to 3.90 Å]"}, "lowest_mixture_of_other_formulas": [{"formula": "Ba2Pd5Si4", "space_group": "Cmce", "share_of_atoms": 0.733, "formation_energy_eV_per_atom": -0.761, "structure_is_by_analogy": true}, {"formula": "BaPdSi2", "space_group": "Pmmn", "share_of_atoms": 0.267, "formation_energy_eV_per_atom": -0.633, "structure_is_from": "OQMD"}], "energy_above_that_mixture_meV_per_atom": -19}, "structure": {"cell": {"a": 5.618, "b": 6.995, "c": 6.182, "beta": 111.62}, "sites": [["Ba", "2a", 0, 0, 0], ["Pd", "4h", 0, 0.2029, 0.5], ["Si", "4i", 0.3718, 0, 0.6358]], "relaxed_in": "r²SCAN", "before_relaxation": {"source": "a calculated one from the Alexandria database", "space_group": "C2/m", "cell": {"a": 5.678, "b": 7.052, "c": 6.201, "beta": 112.23}, "sites": [["Ba", "2a", 0, 0, 0], ["Pd", "4h", 0, 0.2035, 0.5], ["Si", "4i", 0.3726, 0, 0.6373]]}}, "notes_on_the_results": {"notes": ["The crystal lies 25 meV per atom above another structure of this formula, one built by analogy with a form of BaPt₂Si₂, in space group C2/c. That structure has a formation energy of −0.771 eV per atom and 21.6 Å³ per atom, and is listed with 10 atoms in its primitive cell. On its own mesh of k-points, that structure's gap is zero in r²SCAN.", "No lower state came from starting with parallel spins."]}, "run_times": {"relaxation_and_ground_state": ["The learned potential PET-MAD, first guess at the structure, which DFT may not use (5 atoms): 39 s on 4 vCPUs (AMD EPYC).", "r²SCAN single point, 5 runs (5 atoms): from 12 s (288 k-points, light settings) to 32 s (768 k-points) on 4 vCPUs (Intel Xeon), summing to 95 s.", "r²SCAN relaxation, 2 runs (5 atoms): 8 s (360 k-points, 5 steps) and 10 s (768 k-points, 4 steps) on 16 vCPUs (AMD EPYC).", "r²SCAN single point with band energies (5 atoms, 384 k-points, bands at 526 k-points): 7 s on 16 vCPUs (AMD EPYC).", "Together these used 16 vCPU-minutes."]}}